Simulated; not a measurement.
{"formula": "K3(CO3)F", "space_group": "R-3c", "property": "point defect", "of": {"defect": "Sr on K's site"}, "method": {"name": "r²SCAN supercell at one k-point, searched from several starting structures in PBEsol, corrected for its size, and set against HSE06's band edges", "program": "VASP 6.6.1, with our DFT code for the band edges and the permittivity, and pydefect 0.10.1 for the correction"}, "notes": ["Charges from +1 to −1 were calculated, in a supercell of 64 atoms whose images lie 10.1 Å apart. There, at one mean-value k-point, away from Γ, VASP relaxed eleven defect structures with PBEsol, and then, with r²SCAN, the best at each charge that the defect held. A relaxation stops, often at its first step in the second functional, once it is predicted to gain under 4 meV more in the first or 8 meV in the second, and that gain is counted. One that runs out of steps may have up to 50 meV left. The size correction (after Kumagai and Oba) uses a static permittivity of 6.0 to 6.6 by axis.", "The remaining notes are on the crystal's structure and ground state.", "The gap in r²SCAN is typically 20 to 30% too narrow, by our tests."], "caution": "Some of these results are doubtful; see the notes after them.", "values": {"host_band_gap_eV": 5.87, "stable_charges": [1, 0], "further_charges_may_be_stable": true, "transition_levels": [{"charges": "+1/0", "above_valence_band_eV": null, "below_conduction_band_eV": null}], "formation_energy_with_fermi_level_at_valence_band_top_eV": {"+1": -2.96, "0": null, "-1": 7.84}, "formation_energy_with_fermi_level_in_mid_gap_eV": -0.02, "growth_for_these_energies": {"favours_the_defect": "most", "chemical_potentials_from_elements_at_0_K_eV": {"Sr": -2.68, "K": -0.84}, "in_equilibrium_with": ["elemental C", "solid KF from the Materials Project", "solid K₂CO₃ from the Materials Project", "solid SrF₂ from the Materials Project", "solid SrO from the Materials Project"]}, "unpaired_electrons": {"+1": 0, "0": 1}}, "structure": {"cell": {"a": 7.421, "c": 16.106}, "sites": [["K", "18e", 0.4305, 0, 0.25], ["C", "6a", 0, 0, 0.25], ["O", "18e", 0.8254, 0, 0.25], ["F", "6b", 0, 0, 0]], "relaxed_in": "r²SCAN", "starting_structure": "a measured one from the Crystallography Open Database"}, "ground_state": {"method": "r²SCAN", "program": "our DFT code", "energy_above_hull_meV_per_atom": 3, "magnetic_order": "none"}, "notes_on_the_results": {"notes": ["Aligned by the mean electrostatic potential, HSE06's valence-band top lies 0.89 eV below r²SCAN's, and its conduction-band bottom 0.30 eV above r²SCAN's, whose gap is 4.68 eV with the supercell's settings. Unless it is said below, a deep level stays put while those edges move, so its depth changes by that edge's shift.", "It isn't known whether the defect can turn negative.", "At a charge of +1, it has 2 F at 2.43 Å and 5 O at 2.54 to 2.71 Å, where K had 2 F at 2.58 Å and 5 O at 2.78 to 2.93 Å. At a charge of 0 the defect has the localised electron. 35% of its orbital is on one C, with 52% in all on three O nearby. The C's 3 bonds to O, of 1.30 Å, lengthen by 0.09 Å. The C moves 0.33 Å out of the plane of those three.", "These energies put the crystal 3 meV per atom above its competing phases of other formulas, which is within the functional's error, so it is taken as level with them, which narrows the chemical potentials' range or fixes them.", "The following capture's numbers are only for information, and aren't settled, since the energy of one of its two charges isn't. At a charge of 0 the defect can capture a hole from the valence-band top, which frees 3.94 eV. The atoms then move, by 3.5 amu^½ Å in mass-weighted distance, and give 2.65 eV to phonons, so the emission peaks at 1.28 eV. Of that relaxation, 0.54 eV is the correction for the cell's size, mostly for the ions' polarisation beyond it. The motion and its forces are only those within the cell. By the forces that set off that motion, the phonons' mean energy is 97 meV, and so the Huang–Rhys factor is 27. That makes the band 1.20 eV wide at half its height in the cold, and 1.22 eV at 300 K. The two states' parabolas cross 0.16 eV up, which is the classical barrier to capture without light. Any error in HSE06's gap passes into these energies.", "At a charge of 0 the electron is loosely trapped. In our tests such ones came out up to 1.1 eV deeper than in HSE06, so that charge's energy and levels aren't settled.", "These numbers aren't settled, and are only for information. With the Fermi level at the valence-band top, the formation energy came out at 0.98 eV at a charge of 0. A localised carrier's energy is from an orbital of the distorted cell without it, and moves with its band edge from r²SCAN to HSE06. Counted from the valence-band top, the runs put the level (+1/0) at 3.94 eV.", "F₂ and O₂ are taken as no richer than at 1000 K and 1 bar, and all else is at 0 K. With the Fermi level less than 2.96 eV above the valence-band top its energy is below zero, so it would form until it had pushed the Fermi level back.", "Only the nearest neighbours are listed, so longer bonds may be left out. HSE06 often makes so wide a gap too narrow, by a few tenths of an eV or, in the widest, by over 2 eV, so levels may lie further from one edge or both than is given, and one just inside the true gap may be missed. The edges' error also passes into the formation energies of charged states, and of those with a shallow or localised carrier."], "on_the_method": {"known_error": "Twenty donors' levels were 0.15 eV from measured ones on average, but the seven deeper than 0.1 eV were 0.4 off and the worst 1.4; formation energies were 0.5 eV off for Schottky and Frenkel pairs, nearly all in halides, and a like calculation of neutral oxygen vacancies was 0.8 eV off."}}, "run_times": {"this_property": ["Our DFT code, r²SCAN single point (16 atoms, 50 k-points): 9 s on 4 vCPUs (AMD EPYC).", "Our DFT code, HSE06 single point (16 atoms, 3×3×3 k-mesh): 16 s on 16 vCPUs (AMD EPYC).", "Our DFT code, r²SCAN single point with band energies (16 atoms, 80 k-points, bands at 4 k-points): 12 s on 4 vCPUs (AMD EPYC).", "Our DFT code, r²SCAN DFPT Γ-point phonons, permittivity and Born charges with their ground state (16 atoms, 50 k-points, further k-points of its own for the field's response): 29 s on 16 vCPUs (AMD EPYC).", "pydefect, finite-size charge corrections, 14 runs: 2 to 3 s each on 4 vCPUs (Intel Xeon), summing to 32 s.", "Its runs, timed or not, include those on the perfect crystal, and any on an element, but not those behind its hull of competing phases."]}}